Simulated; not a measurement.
{"step": "SiF2* → SiF* + F*", "face": "tetragonal WSi₂(112)", "about": "Part of a network of reactions for the thermal atomic layer deposition of WSi2 on itself. The slab was cut from the crystal at rev-vdW-DF2's lattice (a = 3.226, c = 7.858 Å), and is 8.4 Å thick, with its lowest 57% of atoms held and Si outermost. In rev-vdW-DF2 it had the lowest surface energy of 19 endings of 9 low-index faces that aren't polar, each in its smallest cell, at chemical potentials midway between those of the film's equilibria with its two neighbouring solids. In rev-vdW-DF2's tests of this slab with Cl, CO and an adatom, a finer k-mesh than the energies' moved an energy of adsorption by up to 0.005 eV (0.3%), a wider cell (where the site was the same) by 0.04 eV (2.4%), and more held layers by 0.09 eV (5.5%), where the percentages are of those energies' mean size. Its outer atoms shift off their symmetric places, in patterns that lie within 0.02 eV a cell of one another. The film is taken to be this form of the crystal, though it may grow in another, or be amorphous.", "method": "Plane-wave PAW DFT in our DFT code. rev-vdW-DF2 made the structures and vibrations, from starts that learned potentials proposed, and r²SCAN+rVV10, optB88-vdW and RPBE are single points on those structures. optB88-vdW is close kin to rev-vdW-DF2, so their agreement shows little, and RPBE has no dispersion, so it binds large fragments too weakly. A star marks what is adsorbed. Each fragment is alone in its cell on a clean face, where a film that grows is crowded and rough. Energies are electronic, with no zero-point energy unless they say so. The slab is W24Si60, with its lowest 48 atoms held, in a cell of 1.24 nm² by 25 Å, with a dipole correction. Its k-mesh is 2×2 shifted for structures and 3×3 for energies, which are extrapolated from a Gaussian smearing of 0.2 eV. Each energy had a search for lower electronic states. rev-vdW-DF2's also tested for a magnet, and the other methods have spin only where it found one. Wavenumbers are with the slab held still, so by the reduced mass the stretch of a bond to one of its atoms is too low, by up to about half where that atom is much the lighter. Reactants and products are each at their lowest found, and apart, from runs that aren't among those timed here. Free molecules and solids were relaxed in rev-vdW-DF2 too, in cells and meshes of their own, and each method has one cutoff for them and the slab. Atoms count as bonded within 1.22 times the sum of their covalent radii plus 0.1 Å, and hollows of different stacking aren't told apart.", "search": "The learned potential PET-MAD began 18 scans and 40 guesses with the bonds half made, and refined the lowest, which it also tried at 24 other places. Another learned potential climbed from 32 copies of the lowest tops. DFT tried 2 of the lowest paths, and a lower one may exist. Moves between sites and conformers are taken to be faster than the step. One calculator jumped between all these structures, which is the likely cause of any warning on its trajectory's energy.", "known_errors": ["Against 15 barriers of small molecules on Ru, Rh, Ir and NiAl, derived from measurements (three are those of functionals that match molecular beams, one of them RPBE), the mean absolute error was 0.41 eV (46% of the mean size) in rev-vdW-DF2, 0.50 (55%) in r²SCAN+rVV10, 0.35 (39%) in optB88-vdW and 0.16 (18%) in RPBE. On average rev-vdW-DF2 put the 7 from the gas 0.56 eV (77%) too low, the 5 splittings on the surface 0.29 eV (31%) too low and the 3 recombinations 0.28 eV (22%) too high. In rev-vdW-DF2, 29 differences between them of over 0.2 eV (0.87 on average) were 58% off, and 86% had the right sign. So rev-vdW-DF2 missed our pass mark (0.2 eV and 25%, with differences under 50% off and 85% right in sign). RPBE met it. Trends between faces are barely tested. No measured case had a halogen, a precursor or a large ligand, or was on Mo or a silicide.", "A random 162 steps were searched again on PET-MAD alone, about three times as hard and from another seed. In rev-vdW-DF2 its top was over 0.1 eV lower (about 14% of a typical barrier) in 24, and that much higher in 11. Only 10 of the lower ones were converged saddles that lead to the products, and those were at most 0.5 eV lower.", "As a test of the program alone, VASP made r²SCAN+rVV10 single points on the same structures for 1099 steps of smaller fragments without spin. Its barriers differed from our DFT code's by a mean 0.004 eV (0.6% of their mean size), and by at most 0.03."], "outcome": "The top is a saddle that was converged on DFT's forces, with a negative curvature along its mode. DFT relaxations from its two sides gave the structures before and after it. Those could stop at 0.05 eV/Å, so either may be a shelf and no true minimum.", "top_above_the_reactants_eV": {"rev-vdW-DF2": 0.7, "r²SCAN+rVV10": 0.73, "optB88-vdW": 0.79, "RPBE": 0.81, "range": "0.11 eV, 15% of their mean size (0.09 eV without RPBE)"}, "top_above_the_free_molecule_eV": {"rev-vdW-DF2": -1.15, "r²SCAN+rVV10": -1.61, "optB88-vdW": -1.03, "RPBE": -0.59, "range": "1.02 eV, 93% of their mean size (0.58 eV without RPBE)", "signs": "agree"}, "reaction_energy_eV": {"rev-vdW-DF2": -0.1, "r²SCAN+rVV10": -0.14, "optB88-vdW": 0.0, "RPBE": -0.16, "range": "0.16 eV, of values near zero (0.14 eV without RPBE)", "signs": "too near zero to tell"}, "rates": {"about": "By transition-state theory, at kT/h over the highest in free energy of the top and the two sides, with no tunnelling, diffusion or count of equivalent paths. Where two fragments meet, a constant is per site, and is to be multiplied by both coverages. The adsorbate's atoms vibrate harmonically on a rigid slab, with imaginary modes and those under 50 cm⁻¹ raised to that, which understates the entropy of what is loosely bound.", "°C": [200, 300, 400], "forward": {"rev-vdW-DF2_zero_point_change_to_the_top_eV": -0.02, "rev-vdW-DF2_prefactor_over_the_top_at_300_°C_per_s": "1.9e+12", "log10_rate_constant_per_s": {"rev-vdW-DF2": [5.0, 6.3, 7.2], "r²SCAN+rVV10": [4.8, 6.1, 7.0], "optB88-vdW": [4.0, 5.5, 6.5], "RPBE": [3.9, 5.4, 6.4], "range": [1.1, 0.9, 0.8], "range_without_RPBE": [1.0, 0.8, 0.7]}}, "backward": {"rev-vdW-DF2_zero_point_change_to_the_top_eV": 0.0, "rev-vdW-DF2_prefactor_over_the_top_at_300_°C_per_s": "2.0e+12", "log10_rate_constant_per_s": {"rev-vdW-DF2": [3.7, 5.2, 6.3], "r²SCAN+rVV10": [3.1, 4.7, 5.8], "optB88-vdW": [3.8, 5.3, 6.3], "RPBE": [2.0, 3.8, 5.1], "range": [1.8, 1.5, 1.2], "range_without_RPBE": [0.7, 0.6, 0.5]}}, "from_the_gas": {"about": "Of an ideal gas that is trapped at every collision, and then either leaves or takes this step, on 15 sites a nm².", "collisions_per_site_and_s_at_10_Pa": [9900.0, 9000.0, 8300.0], "log10_chance_per_collision": {"rev-vdW-DF2": [0.0, 0.0, 0.0], "r²SCAN+rVV10": [0.0, 0.0, 0.0], "optB88-vdW": [0.0, 0.0, 0.0], "RPBE": [-0.1, -0.4, -0.9], "range": [0.1, 0.4, 0.9], "range_without_RPBE": [0.0, 0.0, 0.0]}}}, "in_rev-vdW-DF2": {"apart": {"SiF2*": "Si to 1 Si and 1 W", "F*": "F to 1 Si", "SiF*": "Si to 4 Si and 1 W"}, "along_the_path": {"before": {"eV_against_the_top_on_the_structures_mesh": -0.01, "parting_Si2–F3_Å": 1.67, "bonded": "Si to 4 Si and 1 W"}, "top": {"eV_against_the_top_on_the_structures_mesh": 0.0, "parting_Si2–F3_Å": 1.72, "bonded": "Si to 4 Si and 1 W; F to 1 Si"}, "after": {"eV_against_the_top_on_the_structures_mesh": -0.81, "parting_Si2–F3_Å": 3.17, "bonded": "Si to 4 Si and 2 W; F to 1 Si"}}, "at_the_top": {"bonds_to_the_slab_Å": {"Si2–Si(s)": [2.53, 2.56, 2.6, 2.86], "Si2–W(s)": [2.62], "F3–Si(s)": [2.24]}, "own_bonds_Å": {"F1–Si2": 1.62, "Si2–F3": 1.72}, "bader_charge_e": -0.34, "bader_charges_e": {"F1": -0.87, "Si2": 1.38, "F3": -0.86}, "work_function_eV": {"clean": 4.63, "with_it": 4.83}, "d_band_centre_of_the_bonded_atoms_when_clean_eV": -0.31, "largest_move_of_a_slab_atom_Å": 0.97, "wavenumbers_cm-1": "23i 113 138 160 194 263 345 597 807", "structure_Å": "F1 0.00 0.00 1.83; Si2 -1.08 0.27 0.65; F3 -2.40 0.53 1.72; Si(s) -0.35 -0.24 -1.80; W(s) -1.15 2.19 -1.14; Si(s) 1.28 1.40 -0.51; Si(s) -2.05 -1.79 -0.44; Si(s) -3.28 1.22 -0.23"}}, "notes": ["No barrier was sought between the gas and its adsorbed state."], "doubts": ["Some of these results are doubtful; see the notes after them."], "notes_on_the_results": {"doubts": ["SiF* moves distant atoms of the slab by up to 0.41 Å, so its energy may include a change of the face itself.", "The top moves distant atoms of the slab by up to 0.48 Å, so its energy may include a change of the face itself."]}, "run_times": ["a search for a fragment's poses with the learned potential PET-MAD (87 atoms): 498 s on 16 vCPUs (AMD EPYC).", "a search for a step's saddles with the learned potential PET-MAD (87 atoms): 450 s on 16 vCPUs (AMD EPYC).", "rev-vdW-DF2 search for a saddle and its ends in our DFT code, with the learned potential PET-MAD choosing the steps (87 atoms): 567 s on 16 vCPUs (AMD EPYC).", "rev-vdW-DF2 relaxation of a slab in our DFT code (84 atoms): 26 s on 16 vCPUs (AMD EPYC).", "rev-vdW-DF2 single point on a slab in our DFT code, with a search for lower electronic states, 3 runs (84 to 87 atoms): 16 to 285 s each on 16 vCPUs (AMD EPYC).", "r²SCAN+rVV10 single point on a slab in our DFT code, with a search for lower electronic states, 2 runs (84 to 87 atoms): 82 to 141 s each on 16 vCPUs (AMD EPYC).", "optB88-vdW single point on a slab in our DFT code, with a search for lower electronic states, 2 runs (84 to 87 atoms): 29 to 41 s each on 16 vCPUs (AMD EPYC).", "RPBE single point on a slab in our DFT code, with a search for lower electronic states, 2 runs (84 to 87 atoms): 19 to 36 s each on 16 vCPUs (AMD EPYC).", "searches for saddles and their ends with a learned potential, and not DFT (87 atoms): 25 s on one shared H100.", "rev-vdW-DF2 force constants of an adsorbate by finite differences in our DFT code (87 atoms): 264 s on 16 vCPUs (AMD EPYC)."]}